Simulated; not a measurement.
{"formula": "In4Sn3O12", "space_group": "P1", "property": "orbital make-up of the electronic states", "method": {"name": "r²SCAN, with Löwdin's projections of the states", "program": "our DFT code", "known_error": "In our tests on 61 crystals, our DFT code and VASP agreed within 0.05 eV on a centre and 1 point on a share nine times in ten, but another choice of orbitals often changes a share by 10 to 60% of itself, and typically moves a centre by 0.1 eV, or by 0.3 for an early metal's d and 0.7 for a metal's p."}, "notes": ["Our DFT code projects the states on free atoms' orbitals, made orthogonal by Löwdin's method, and our own script averages over energy, so counts and shares are approximate.", "A shell's centre is the mean energy of the middle 80% of its filled states, over all its element's atoms, and its marks are the means around their 10% and 90% points. Its count includes its share of the bonds, so a formally empty shell has one too.", "What a shell has below the lowest energy that is counted, as in the 2s bands of N, O and F, is left out, so its count can be short.", "Energies are from the valence-band top, and states are counted down to −12 eV, or −17 for In 5s and Sn 5s. A shell may have gaps between its marks, so its centre is a mean and needn't be a level. Weight in a distant band can pull a mark far out, and the centre too.", "The shares of the highest filled and the lowest empty state are means over any states that are degenerate with them. Those within 0.3 eV can differ, since a flatter band nearby can outweigh that state.", "The rest of the states lies in shells that aren't named, such as most elements' outer s, or in no orbital, as between the atoms.", "These states are calculated without spin–orbit coupling, which would split In 5p and Sn 5p.", "The remaining notes are on the crystal's structure and ground state.", "The gap of an oxide of Zn, Cd, In or tetravalent Sn in r²SCAN is often half the real one."], "values": {"filled_shells": {"In 5s": {"electrons_per_atom": 0.6, "centre_eV": -4.64, "lower_mark_eV": -6.3, "upper_mark_eV": -2.9}, "In 5p": {"electrons_per_atom": 0.7, "centre_eV": -2.87, "lower_mark_eV": -4.4, "upper_mark_eV": -1.3}, "Sn 5s": {"electrons_per_atom": 0.7, "centre_eV": -6.17, "lower_mark_eV": -7.1, "upper_mark_eV": -4.0}, "Sn 5p": {"electrons_per_atom": 0.9, "centre_eV": -3.45, "lower_mark_eV": -4.9, "upper_mark_eV": -1.7}, "O 2p": {"electrons_per_atom": 5.0, "centre_eV": -2.04, "lower_mark_eV": -4.9, "upper_mark_eV": -0.3}}, "shares_within_0.3_eV_of_the_valence_band_top_percent": {"O 2p": 96, "the rest": 3}, "shares_within_0.3_eV_of_the_conduction_band_bottom_percent": {"In 5s": 34, "Sn 5s": 27, "O 2p": 8, "In 5p": 2, "Sn 5p": 1, "the rest": 28}, "shares_of_the_highest_filled_state_percent": {"O 2p": 96, "the rest": 3}, "shares_of_the_lowest_empty_state_percent": {"In 5s": 38, "Sn 5s": 29, "O 2p": 2, "the rest": 30}}, "structure": {"cell": {"a": 6.214, "b": 6.28, "c": 12.418, "alpha": 99.69, "beta": 99.26, "gamma": 99.4}, "sites": [["In", "1a", 0, 0, 0], ["In", "1a", 0.0014, 0.0001, 0.5053], ["In", "1a", 0.0874, 0.2599, 0.2806], ["In", "1a", 0.2528, 0.5538, 0.0445], ["In", "1a", 0.5366, 0.1795, 0.6495], ["In", "1a", 0.7051, 0.4706, 0.9129], ["In", "1a", 0.7098, 0.4728, 0.4164], ["In", "1a", 0.79, 0.7312, 0.6952], ["Sn", "1a", 0.0821, 0.2639, 0.7804], ["Sn", "1a", 0.2546, 0.5438, 0.5466], ["Sn", "1a", 0.3961, 0.8681, 0.8461], ["Sn", "1a", 0.3989, 0.8659, 0.3477], ["Sn", "1a", 0.5314, 0.1893, 0.147], ["Sn", "1a", 0.7909, 0.7311, 0.1917], ["O", "1a", 0.0806, 0.9118, 0.2917], ["O", "1a", 0.0861, 0.9382, 0.8072], ["O", "1a", 0.2168, 0.2991, 0.6443], ["O", "1a", 0.2191, 0.2773, 0.1373], ["O", "1a", 0.2939, 0.5526, 0.8727], ["O", "1a", 0.2999, 0.5591, 0.3832], ["O", "1a", 0.3417, 0.9788, 0.5006], ["O", "1a", 0.3511, 0.9564, 0.01], ["O", "1a", 0.4379, 0.7722, 0.684], ["O", "1a", 0.4612, 0.7522, 0.1928], ["O", "1a", 0.4808, 0.1815, 0.8179], ["O", "1a", 0.4924, 0.1754, 0.3099], ["O", "1a", 0.5633, 0.452, 0.5561], ["O", "1a", 0.5738, 0.4406, 0.0571], ["O", "1a", 0.7076, 0.8056, 0.8861], ["O", "1a", 0.7156, 0.8106, 0.3901], ["O", "1a", 0.7977, 0.0399, 0.1412], ["O", "1a", 0.808, 0.4504, 0.2523], ["O", "1a", 0.8265, 0.0466, 0.6458], ["O", "1a", 0.8275, 0.4453, 0.7567], ["O", "1a", 0.9671, 0.6919, 0.0608], ["O", "1a", 0.9795, 0.2852, 0.9337], ["O", "1a", 0.9858, 0.6834, 0.5573], ["O", "1a", 0.9874, 0.2875, 0.4392]], "relaxed_in": "r²SCAN", "starting_structure": "a calculated one from the Materials Project"}, "ground_state": {"method": "r²SCAN", "program": "our DFT code", "energy_above_hull_meV_per_atom": 39, "magnetic_order": "none"}, "run_times": {"this_property": ["Our DFT code, r²SCAN single point with density of states (38 atoms, 48 k-points, 405-point k-mesh for the density of states): 4.7 min on 16 vCPUs (AMD EPYC)."]}}